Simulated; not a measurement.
{"material": "amorphous Ga₉₅Mg₅ oxide", "nominal_atomic_percent": {"Ga": 38.38, "Mg": 2.02, "O": 59.6}, "how_its_cells_were_made": "The learned potential PET-MAD-S 1.6 cooled 6 melts of about 99 atoms (starting temperature 2700 to 3200 K) at 60 to 210 K/ps, with its pressure corrected to DFT's, to 45% of their starting temperature, and then to 300 K in a few ps. VASP, in r²SCAN+rVV10 without spin, then relaxed each glass's atoms and volume at 0 K. Springs kept the hot anions from pairing. So fast a quench leaves more disorder than a real glass has, and the composition may really crystallise or unmix.", "cells": 6, "density": {"method": "The volume that VASP's r²SCAN+rVV10 gave after the learned potential's quench.", "known_error": "It was 4% from the measured density (root mean square) in 45 oxide glasses and dense films.", "g_per_cm3": 5.14}, "thermal_conductivity": {"method": "Calculated by the harmonic theory of Allen and Feldman, in r²SCAN+rVV10 without spin, by our plane-wave PAW DFT code. That relaxed each cell's atoms again at its volume, to 0.003 eV/Å, and found its force constants by perturbation theory, at 500 eV and Γ. They were interpolated to 4×4×4 wavevectors, with the long-ranged forces of the Born charges. A mode's diffusivity sums its couplings to the others by the heat flux, and we gave that sum's delta function a Gaussian's standard deviation of 1.1 to 1.2 meV, which is four spacings of the lower half of the modes. The modes have Bose–Einstein statistics, and the structure is frozen at every temperature. Anharmonicity, the long free paths of sound waves, any electrons' heat and a film's interfaces are left out.", "known_error": "It usually reads low, and it failed its check on films. For about 55 bulk oxide glasses at room temperature, it gave a median 0.8 of the measured value, and 0.65 to 1.1 for eight in ten. About a quarter of those were measured as diffusivities, which we multiplied by our own heat capacities. For 19 oxide and nitride films the median was 0.8 too, but that range was 0.5 to 1.6, and it predicted the changes between one laboratory's films no better than assuming none. In–Zn and In–Ga–Zn oxides read 0.45 to 0.75, and no oxide of Hf or Zr could be checked. Other temperatures are nearly unchecked, and the cold values can be much lower still, as Si₃N₄'s was at 100 K.", "numerical_tests": "In tests on three to fourteen oxide cells each, other k-points, a higher cutoff or HSE06 moved the value at 300 K by under 2%. Twice the atoms moved Al₂O₃'s by 2%, and SiO₂'s by −1 ± 8%. VASP's force constants, with our own sum, agreed within 3% in two cells.", "at_300_k_w_per_m_k": 0.906, "its_standard_error_over_the_cells": 0.009, "by_cell_at_300_k_w_per_m_k": {"1": 0.912, "2": 0.882, "3": 0.919, "4": 0.937, "5": 0.891, "6": 0.891}, "thermal_diffusivity_at_300_k_mm2_per_s": 0.352, "by_temperature_w_per_m_k": {"100 K": 0.49, "150 K": 0.66, "200 K": 0.773, "250 K": 0.851, "300 K": 0.906, "400 K": 0.974, "500 K": 1.01, "600 K": 1.03}}, "minimum_thermal_conductivity": {"method": "Cahill and Pohl's formula, for comparison, with the speeds of sound from Voigt's averages of VASP's r²SCAN+rVV10 elastic constants. For those a learned potential proposed how the ions follow a strain.", "known_error": "For about 75 oxides and nitrides, the value at 300 K was a median 1.0 times the measured one, and 0.7 to 1.6 for eight in ten. Such cells' Young's moduli average about a fifth under the measured ones, so the speeds are probably a tenth low.", "longitudinal_and_transverse_speeds_km_per_s": [5.51, 2.91], "at_300_k_w_per_m_k": 1.1, "at_high_temperature_w_per_m_k": 1.2}, "thermodynamics": {"method": "Our harmonic sums over the same r²SCAN+rVV10 modes of our DFT code, at constant volume.", "known_error": "They weren't checked against measurements. They leave out anharmonicity, expansion, the glass transition and the configurational entropy.", "heat_capacity_j_per_g_k": {"100 K": 0.204, "150 K": 0.308, "200 K": 0.39, "250 K": 0.453, "300 K": 0.501, "400 K": 0.563, "500 K": 0.598, "600 K": 0.62}, "vibrational_entropy_at_300_k_j_per_k_and_mole_of_atoms": 18.9, "zero_point_energy_mev_per_atom": 71.5}, "vibrations": {"method": "Our sums over the same harmonic r²SCAN+rVV10 modes and Allen–Feldman diffusivities of our DFT code, with the cells pooled. A participation ratio is 1 where all atoms share a mode's energy equally.", "known_error": "They weren't checked against measurements. In four cells of various glasses, VASP's wavenumbers agreed within about 5 cm⁻¹ (root mean square). So small a cell describes the lowest band poorly, and overstates a localised mode's participation ratio.", "columns": ["per cent of the modes", "their mean diffusivity in mm²/s", "per cent of the conductivity at 300 K", "their mean participation ratio at Γ", "per cent of the infrared intensity at Γ, by the Born charges of every cell"], "by_wavenumber_per_cm": {"0 to 50": [1.0, 1.208, 4.7, 0.24, 0.1], "50 to 100": [6.0, 0.595, 13.6, 0.35, 0.8], "100 to 150": [9.7, 0.485, 17.5, 0.37, 1.3], "150 to 200": [10.1, 0.432, 15.9, 0.42, 2.8], "200 to 250": [9.3, 0.395, 12.9, 0.44, 5.3], "250 to 300": [8.4, 0.355, 9.9, 0.43, 6.8], "300 to 350": [7.4, 0.284, 6.6, 0.41, 6.1], "350 to 400": [6.0, 0.21, 3.7, 0.33, 5.9], "400 to 450": [4.2, 0.161, 1.9, 0.23, 7.1], "450 to 500": [4.4, 0.174, 2.0, 0.2, 12.2], "500 to 550": [5.1, 0.197, 2.3, 0.23, 12.9], "550 to 600": [5.8, 0.205, 2.5, 0.24, 12.5], "600 to 650": [5.5, 0.208, 2.2, 0.24, 10.6], "650 to 700": [5.5, 0.209, 2.0, 0.22, 6.6], "700 to 750": [5.0, 0.193, 1.5, 0.18, 4.6], "750 to 800": [3.4, 0.12, 0.6, 0.11, 2.2], "800 to 850": [2.1, 0.059, 0.2, 0.05, 1.4], "850 to 900": [1.1, 0.031, 0.0, 0.04, 0.8]}}, "dielectric_response": {"method": "Perturbation theory in r²SCAN+rVV10 by our DFT code, on a shifted 2×2×2 mesh, with the ions' part from the harmonic modes at Γ. One soft mode can dominate that part in a cell, so these are medians over every cell.", "known_error": "These weren't themselves checked against measurements. In 356 oxide cells both constants were a median 2% above those of a method in VASP, whose static constant erred by about 25% against measured oxides. That one was 1.6 to 1.8 times too high for five of nine films with much La or Zr, and only 0.4 to 0.6 of the four highest measured constants, those of Nb₂O₅, SrTa₂O₆, LaLuO₃ and a bismuth borate.", "electronic_dielectric_constant": 3.54, "static_dielectric_constant": 11.1, "mean_born_charges_e": {"Ga": 2.93, "Mg": 2.16, "O": -1.96}}, "notes_on_the_results": {"remarks": ["1 of the 6 melts showed Bragg peaks at first, and ended amorphous only when cooled again, faster."]}, "run_times": ["r²SCAN+rVV10 relaxation, perturbation theory with a field and Allen–Feldman sums in our DFT code, 6 runs (99 atoms): 513 to 628 s each on 16 vCPUs (AMD EPYC)."]}